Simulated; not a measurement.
{"formula": "AgAlSe2", "space_group": "I-42d", "property": "point defect", "of": {"defect": "Si on Al's site"}, "method": {"name": "DD-RSH-CAM supercell at one k-point, with the atoms held where r²SCAN left them after a search in PBEsol, and corrected for its size", "program": "VASP 6.6.1, with our DFT code for the band gap and the permittivities, and pydefect 0.10.1 for the correction", "known_error": "Seventeen donors' levels were 0.19 eV from measured ones on average, but the six deeper than 0.1 eV were 0.4 off and the worst 1.7."}, "notes": ["Charges from +1 to −1 were calculated, in a supercell of 48 atoms whose images lie 11.0 Å apart. There, at one k-point, VASP relaxed nine defect structures with PBEsol, and then, with r²SCAN, the best at each charge that the defect held. A relaxation stops, often at its first step in the second functional, once it is predicted to gain under 4 meV more in the first or 8 meV in the second, and that gain is counted. One that runs out of steps may have up to 50 meV left. The size correction (after Kumagai and Oba) uses a static permittivity of 8.2 to 8.6 by axis.", "Only the nearest neighbours are listed, so longer bonds may be left out.", "The remaining notes are on the crystal's structure and ground state.", "r²SCAN puts Cu's and Ag's filled d levels too high, so such a compound's gap is typically 0.6 to 1.1 eV too narrow, and can close."], "structure": {"cell": {"a": 6.001, "c": 10.935}, "sites": [["Ag", "4a", 0, 0, 0], ["Al", "4b", 0, 0, 0.5], ["Se", "8d", 0.2875, 0.25, 0.125]], "relaxed_in": "r²SCAN", "starting_structure": "a measured one from the Crystallography Open Database"}, "values": {"host_band_gap_eV": 2.92, "stable_charges": [1, -1], "further_charges_may_be_stable": true, "transition_levels": [{"charges": "+1/-1", "above_valence_band_eV": 2.65, "below_conduction_band_eV": 0.27}]}, "ground_state": {"method": "r²SCAN", "program": "our DFT code", "energy_above_hull_meV_per_atom": 0, "magnetic_order": "none"}, "notes_on_the_results": {"notes": ["VASP then ran DD-RSH-CAM on three of the defect's structures and on the perfect cell, with the atoms held. Those are the states that were stable in r²SCAN or might become so, and the hybrid hasn't tested any other charge. The valence-band top is the perfect cell's highest level, moved by r²SCAN's step from its k-point to the true top, and the gap of 2.9 eV is DD-RSH-CAM's by our DFT code. DD-RSH-CAM's share of exact exchange falls from 100% at short range to 16% at long range, which is the inverse of the crystal's electronic permittivity, and is half way between at 0.4 Å.", "As the Fermi level rises through the gap, the defect's charge goes from +1 to −1. (+1/−1) lies 2.65 eV above the valence-band top and 0.27 eV below the conduction-band bottom. It takes more than one electron at once, but there the charge 0 lies 0.10 eV higher, so near that a negative U isn't shown.", "Counting from the valence-band top, the study from r²SCAN's energies, in HSE06's gap of 2.3 eV, has (+1/−1) at 2.09 eV. That puts (+1/−1) 0.21 eV below HSE06's conduction-band bottom.", "At a charge of +1, it has 4 Se at 2.31 Å, where Al had 4 Se at 2.40 Å. At a charge of −1, it has 3 Se at 2.46 Å and 2 Ag at 2.73 to 2.87 Å, where Al had 4 Se at 2.40 Å, and lies 1.7 Å off the site."]}, "run_times": {"this_property": ["Our DFT code, r²SCAN DFPT permittivity and Born charges with their ground state (8 atoms, 75 k-points, 672-point k-mesh for the field's response in a reduced basis): 4.2 min on 16 vCPUs (AMD EPYC).", "Our DFT code, RPA@r²SCAN dielectric matrix at one q-point with its ground state (8 atoms, 4 k-points, 821 empty bands, 150 eV screening cutoff): 15 s on 16 vCPUs (Intel Xeon).", "Our DFT code, DD-RSH-CAM single point (8 atoms, 75 k-points): 44 s on 16 vCPUs (Intel Xeon).", "Our DFT code, DD-RSH-CAM's screened stand-in single point with band energies (8 atoms, 75 k-points, bands at 2 k-points): 65 s on 16 vCPUs (Intel Xeon).", "Our DFT code, r²SCAN single point (8 atoms, 75 k-points): 19 s on 4 vCPUs (Intel Xeon).", "Our DFT code, HSE06 single point with band energies (8 atoms, 75 k-points, bands at 2 k-points): 33 s on 16 vCPUs (Intel Xeon).", "Our DFT code, r²SCAN single point with band energies (8 atoms, 5×5×5 k-mesh, bands at 4 k-points): 10 s on 4 vCPUs (Intel Xeon).", "Our DFT code, r²SCAN DFPT Γ-point phonons, permittivity and Born charges with their ground state (8 atoms, 75 k-points, 672-point k-mesh for the field's response in a reduced basis): 12 min on 16 vCPUs (Intel Xeon).", "pydefect, finite-size charge corrections, 16 runs: 2 to 3 s each on 4 vCPUs (AMD EPYC), summing to 38 s.", "Its runs, timed or not, include those on the perfect crystal, and the semilocal search for the defect's structures."]}}